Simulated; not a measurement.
{"formula": "LaCr2AmO6", "space_group": "Pmc2_1", "property": "relaxed structure and formation energy", "method": {"name": "r²SCAN+U (U = 1 eV on Cr)", "program": "dft", "known_error": "On oxides and halides with a U in our tests, it missed measured formation enthalpies by 0.03 eV per atom and volumes by 1% on average."}, "notes": ["DFT took every step of the relaxation. No distortion of lower symmetry was looked for, except any that an order of spins or orbitals brings, so the crystal may be unstable against one.", "The values with spin–orbit coupling rest on a further run, with no atom moved and the spins started along c. All the others leave it out. With Pa to Cm we haven't tested the coupling's effect on the formation energy against measurement, and it can differ much between functionals and between programs.", "The hull is built from a list of measured and predicted phases of these elements, in the same method. Most of those were relaxed by a learned potential and then loosely by DFT, which in a few left the potential's cell as it was.", "The energies of the metals with a U, and of O₂, F₂ and Cl₂, each have a shift that is fitted to measured formation enthalpies.", "The density takes Am's mass number as 243.", "A label such as O1 counts that element's sites, in the structure's order.", "Our list of phases has no other structure of this formula, so none was compared.", "Nearly all the compounds of Am from which the hull is built are copies of like elements' compounds, so a missing competing phase is likelier than usual.", "A partly filled 5f shell has several states in r²SCAN, and a calculation can end in one that is up to 0.1 eV per atom above the lowest, with another gap and another ranking of the magnetic orders. In our tests against measurement, r²SCAN bound trivalent americium too weakly, by about 0.8 eV for each Am atom, and tetravalent by 0.4. So it can make americium divalent where it really isn't.", "The moments on americium are the spins alone, without the orbital moment. In trivalent americium, the usual kind, the orbital moment cancels the spin, so americium may really have no moment.", "Americium has no stable isotope, so this crystal is radioactive.", "With spin–orbit coupling a gap in r²SCAN+U is usually too narrow, so it needn't be nearer the real one than the gap without.", "r²SCAN+U can choose the wrong magnetic order, or give one to a crystal that really has none."], "structure": {"cell": {"a": 7.773, "b": 5.455, "c": 5.485}, "sites": [["La", "2a", 0, 0.2449, 0], ["Cr", "4c", 0.253, 0.2497, 0.4668], ["Am", "2b", 0.5, 0.2527, 0.9319], ["O", "2a", 0, 0.3131, 0.4565], ["O", "2b", 0.5, 0.1768, 0.4836], ["O", "4c", 0.2196, 0.0447, 0.7612], ["O", "4c", 0.2887, 0.455, 0.1717]], "relaxed_in": "r²SCAN+U (U = 1 eV on Cr)", "before_relaxation": {"source": "a guess, made by putting other elements into another crystal's structure, with its cell estimated from like compounds, by learned potentials and a fit to DFT's volumes", "space_group": "Pmc2_1", "cell": {"a": 7.736, "b": 5.437, "c": 5.512}, "sites": [["La", "2a", 0, 0.2417, 0], ["Cr", "4c", 0.2541, 0.2489, 0.4614], ["Am", "2b", 0.5, 0.2607, 0.9111], ["O", "2a", 0, 0.3292, 0.4445], ["O", "2b", 0.5, 0.155, 0.491], ["O", "4c", 0.2098, 0.0454, 0.7567], ["O", "4c", 0.3033, 0.4572, 0.1695]]}}, "values": {"formation_energy_eV_per_atom": -3.043, "energy_above_hull_meV_per_atom": 5, "band_gap_eV": 0.62, "gap_is_direct": false, "least_direct_gap_eV": 0.67, "density_g_per_cm3": 8.31, "volume_Å3_per_atom": 11.63, "magnetic_order": "ferrimagnetic", "kind_of_order_is_decided_in_this_method": true, "net_moment_μB_per_formula_unit": 6.0, "formation_energy_with_spin_orbit_eV_per_atom": -3.057, "band_gap_with_spin_orbit_eV": 0.51, "dimensions_of_bonding": 3, "is_polar": true, "nearest_neighbours_Å": {"Cr–O": 1.96, "Am–O": 2.36, "La–O": 2.41}, "neighbours": {"La": "10 O at 2.41 to 3.05 Å [2 more O at 3.31 Å]", "Cr": "6 O at 1.96 to 2.00 Å [CrO₆ octahedron]", "Am": "10 O (8 at 2.36 to 2.70 and 2 at 3.05 to 3.13 Å) [2 more O at 3.26 Å]", "O1": "2 Cr at 2.00 Å (160° apart) and 4 La (2 at 2.42 to 2.53 and 2 at 3.00 to 3.05 Å)", "O2": "2 Cr at 1.96 Å (156° apart) and 4 Am (2 at 2.36 to 2.49 and 2 at 3.05 to 3.13 Å)", "O3": "2 Cr at 1.98 Å (155° apart), 2 La at 2.41 and 2.73 Å and 1 Am at 2.63 Å", "O4": "2 Cr at 1.98 and 1.99 Å (154° apart), 2 Am at 2.38 and 2.70 Å and 1 La at 2.69 Å"}, "shortest_distances_of_other_pairs_Å": {"Cr–Am": 3.19, "La–Cr": 3.23, "La–La": 3.83, "Cr–Cr": 3.84, "Am–Am": 3.85, "La–Am": 3.9}, "lowest_mixture_of_other_formulas": [{"formula": "CrAmO3", "space_group": "Pnma", "share_of_atoms": 0.5, "formation_energy_eV_per_atom": -2.897, "structure_is_by_analogy": true}, {"formula": "LaCrO3", "space_group": "Pnma", "share_of_atoms": 0.5, "formation_energy_eV_per_atom": -3.199, "structure_is_from": "the Materials Project"}], "energy_above_that_mixture_meV_per_atom": 5}, "notes_on_the_results": {"notes": ["Through its 10 O, La shares faces with 2 La and 4 Cr, edges with 2 La, 4 Cr and 2 Am, and corners with 4 La and 4 Am. Through its 6 O, Cr shares faces with 2 La and 2 Am, edges with 2 La and 2 Am, and corners with 6 Cr (Cr–O–Cr 154 to 160°). Through its 10 O, Am shares faces with 4 Cr and 2 Am, edges with 2 La, 4 Cr and 2 Am, and corners with 4 La and 4 Am.", "The formation energy is relative to double hcp La, Cr's fitted energy, distorted double hcp Am (antiferromagnetic in r²SCAN, unlike the real metal) and O₂'s fitted energy.", "The relaxed crystal is itself among the listed phases, one built by analogy with a form of LaSmCr₂O₆.", "Occupations of the d shells' natural orbitals, out of 1 for each spin, with U = 1 eV on Cr: Cr, majority 0.98 × 3, 0.30 × 2 and minority 0.24 × 2, 0.11 × 2, 0.10.", "The band gap is indirect, from Γ to the zone-boundary point k = (0.5, 0.5, 0.5). Both edges of the gap belong to the majority spin. The least direct gap within one spin lies at a point near k = (0, 0.48, 0.43). r²SCAN puts the filled 5f levels of americium too high and the empty ones too low, so the real gap may be much wider than r²SCAN's, as it was by 1.5 to 2 eV in our tests of three dioxides. Here k is in the reciprocal axes of the conventional cell.", "Spin–orbit coupling changes the gap by at most a third, and on average narrows the direct gaps by under a third of the least one, so the bands are taken not to be inverted by it."]}, "run_times": {"relaxation_and_ground_state": ["r²SCAN+U single point, 5 runs (20 atoms, spin-polarised): from 2.0 min (90 k-points, light settings) to 3.5 min (96 k-points, light settings) on 4 vCPUs (Intel Xeon), summing to 13 min.", "r²SCAN+U single point, 31 runs (spin-polarised): from 28 s (20 atoms, 90 k-points, light settings) to 4.9 min (20 atoms, 200 k-points) on 16 vCPUs, summing to 46 min.", "r²SCAN+U relaxation, 4 runs (spin-polarised): from 4.7 min (20 atoms, 90 k-points, 7 steps) to 10 min (40 atoms, 50 k-points, 7 steps) on 16 vCPUs, summing to 27 min.", "r²SCAN+U single point with band energies, 3 runs (20 atoms, spin-polarised): from 65 s (200 k-points, bands at 25 k-points) to 2.3 min (200 k-points, bands at 182 k-points) on 16 vCPUs, summing to 4.5 min.", "r²SCAN+U+SOC single point with band energies, 2 runs (20 atoms, 60 k-points): 4.8 min (bands at 19 k-points) and 28 min (with a search for the band edges over many further k-points) on 16 vCPUs (Intel Xeon).", "Together these used 30 vCPU-hours."]}}